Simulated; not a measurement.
{"formula": "DyNi4Si", "space_group": "Cmmm", "property": "optical response and colour of a metal", "method": {"name": "r²SCAN", "program": "our DFT code", "known_error": "In our tests on 21 metals, its reflectance near 633 nm missed the measured one by 4 percentage points in the median, but by 19 to 28 in copper, TiN and AuAl₂, and in an earlier test by 38 in VN."}, "notes": ["The spectrum is that of independent particles, without local fields or spin–orbit coupling. The free electrons' damping isn't calculated, but taken as 0.1 eV. The transitions between bands are smeared by 0.1 eV, and their lifetimes, which would smooth peaks and dips, are left out.", "A reflectance is a flat surface's at normal incidence, and the colour is that of its mirror reflection in daylight. They and ε are means over polarisations. The film is free-standing and has that mean ε, and the sunlight is AM1.5G. The sphere is far smaller than the wavelength, and a value for a range is a mean over photon energy.", "The 4f electrons of Dy are held in the core, so every transition from or to them is missing.", "The lowest plasmon is taken as the first energy at which ε₁ rises through zero with an ε₂ under 2, or under 5 if that zero is sharp. The strongest peak of energy loss can lie far higher. Over 8 eV ε₁ often grazes zero, so the plasmon can be many eV wide, and another zero could have counted. Its energy hasn't been tested against measurement.", "The remaining notes are on the crystal's structure and ground state.", "Dy is calculated as trivalent, with its 4f electrons held in the core, so their moment and levels are left out. Its PAW file is pslibrary's, regenerated with an added f projector that was set by agreement with VASP."], "structure": {"cell": {"a": 5.01, "b": 8.085, "c": 3.915}, "sites": [["Dy", "2a", 0, 0, 0], ["Ni", "4f", 0.25, 0.25, 0.5], ["Ni", "4i", 0, 0.3411, 0], ["Si", "2c", 0.5, 0, 0.5]], "relaxed_in": "r²SCAN", "starting_structure": "a calculated one from the Materials Project"}, "values": {"unscreened_plasma_energy_of_free_electrons_eV": 4.44, "least_unscreened_plasma_energy_over_polarisations_eV": 3.87, "polarisation_of_plasmon_and_onset": "along b", "lowest_plasmon_eV": 16.81, "interband_onset_eV": null, "reflectance_percent": {"450 nm": 54, "550 nm": 61, "633 nm": 63, "650 nm": 64}, "permittivity_at_633_nm": {"ε1": -7.4, "ε2": 17}, "interband_ε2": {"0.5 eV": 96, "0.75 eV": 64, "1 eV": 42, "1.25 eV": 34, "1.5 eV": 25, "2 eV": 17, "3 eV": 9.1, "5 eV": 6.1}, "plasmonic_quality_−ε1/ε2_at_633_nm": 0.44, "colour_CIELAB": {"L*": 82, "a*": 0, "b*": 6, "C*": 6}, "sunlight_absorbed_by_an_opaque_piece_percent": 34, "daylight_through_a_10_nm_film_percent": 28, "width_of_hyperbolic_range_eV": 0.0, "absorption_of_a_small_sphere_in_water_um2_per_um3": {"400 to 700 nm": 22, "700 to 1350 nm": 4.2}, "mean_interband_ε2_from_800_to_2500_nm": 48}, "ground_state": {"method": "r²SCAN", "program": "our DFT code", "energy_above_hull_meV_per_atom": 0, "magnetic_order_without_4f_moments": "none"}, "notes_on_the_results": {"notes": ["The free electrons' plasma energy is 4.44 eV (3.9 along a, 5.1 along b and 4.3 along c). The plasmon is given for light polarised along b, where the crystal conducts best. With the transitions between bands, the lowest plasmon lies at 16.81 eV, where that polarisation's ε₁ rises through zero and ε₂, with the free electrons' part, is 0.84.", "For light polarised along b, the ε₂ of the transitions between bands is already over 1 at 0.3 eV, the lowest energy that is looked at, so no onset is given. A clear window, in which it stays under 1 just above the plasmon, is looked for only where the plasmon lies under 5 eV.", "At 633 nm, depending on the polarisation, it reflects 66% along a, 58% along b and 65% along c, a contrast of 8 points.", "The absorption of a small sphere of it in water has no strong, clear peak between 0.5 and 5 eV, but rises to 70 μm² per μm³ by 5 eV. The sphere's plasmon needs ε₁ near −3.5 and a small ε₂.", "From 4.61 eV to 8 eV, the highest that is looked at, ε₁ is negative for one polarisation and positive for another, and that is the widest of several such stretches. But to count as hyperbolic it has to be larger in size than ε₂ in both, and no such range is 0.05 eV wide. Within that stretch it comes nearest at 7.37 eV, where ε is 1.5 + 5.3i along a, −1.3 + 4.6i along b and 1.1 + 4.3i along c."]}, "run_times": {"this_property": ["Our DFT code, r²SCAN single point with independent-particle optics (6 atoms, 756 k-points, 51 empty bands): 2.5 min on 4 vCPUs (AMD EPYC 9R45)."]}}